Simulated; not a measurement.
{"formula": "Pt3Cu4", "space_group": "R3", "property": "orbital make-up of the electronic states", "method": {"name": "r²SCAN, with Löwdin's projections of the states", "program": "our DFT code", "known_error": "In our tests on 61 crystals, our DFT code and VASP agreed within 0.05 eV on a centre and 1 point on a share nine times in ten, but another choice of orbitals often changes a share by 10 to 60% of itself, and typically moves a centre by 0.1 eV, or by 0.3 for an early metal's d and 0.7 for a metal's p."}, "notes": ["Our DFT code projects the states on free atoms' orbitals, made orthogonal by Löwdin's method, and our own script averages over energy, so counts and shares are approximate.", "A shell's centre is the mean energy of the middle 80% of its filled states, over all its element's atoms, and its marks are the means around their 10% and 90% points. Its count includes its share of the bonds, so a formally empty shell has one too.", "Energies are from the Fermi level, and states are counted down to −12 eV. A shell may have gaps between its marks, so its centre is a mean and needn't be a level. Weight in a distant band can pull a mark far out, and the centre too.", "Densities of states are of both spins, and are converged to about 5%, except beside narrow peaks and in dips. Those at the Fermi level are averaged over about 0.1 eV, so beside a steep edge they take in its tail.", "The rest of the states lies in shells that aren't named, such as most elements' outer s, or in no orbital, as between the atoms. Most metals' empty p shells aren't projected on, so their neighbours' counts and shares take in part of that weight.", "These states are calculated without spin–orbit coupling, which would split Pt 5d."], "caution": "The crystal's structure or ground state is in some doubt; see the notes after the results.", "structure": {"cell": {"a": 7.019, "c": 6.559}, "sites": [["Pt", "9b", 0.054, 0.8089, 0], ["Cu", "3a", 0, 0, 0.3363], ["Cu", "9b", 0.1456, 0.4327, 0.3318]], "relaxed_in": "r²SCAN", "starting_structure": "a calculated one from the Alexandria database"}, "values": {"filled_shells": {"Pt 5d": {"electrons_per_atom": 9.1, "centre_eV": -3.26, "lower_mark_eV": -5.7, "upper_mark_eV": -0.6}, "Cu 3d": {"electrons_per_atom": 9.8, "centre_eV": -2.53, "lower_mark_eV": -4.3, "upper_mark_eV": -1.2}}, "states_at_the_fermi_level_per_eV_per_atom": 0.53, "mean_states_per_eV_per_atom_in_ranges_from_the_fermi_level": {"−1.5 to 0 eV": 1.26, "−0.3 to 0 eV": 0.84, "0 to 0.3 eV": 0.39, "0 to 1.5 eV": 0.32}, "shares_at_the_fermi_level_percent": {"Pt 5d": 62, "Cu 3d": 19, "the rest": 18}, "states_at_the_fermi_level_per_eV_per_atom_of_its_element": {"Pt 5d": 0.77, "Cu 3d": 0.18}}, "ground_state": {"method": "r²SCAN", "program": "our DFT code", "energy_above_hull_meV_per_atom": 56, "magnetic_order": "none"}, "notes_on_the_results": {"notes": ["Within 1.5 eV of the Fermi level the density of states, per eV and atom and averaged over about 0.1 eV, is highest (1.75) at the lower end of that range. Within 1.5 eV of the Fermi level it is lowest (0.29) at the upper end of that range.", "The remaining notes are on the crystal's structure and ground state.", "Another structure of this formula, one from Alexandria in space group R-3, lies 15 meV per atom below the crystal."]}, "run_times": {"this_property": ["Our DFT code, r²SCAN single point with density of states (7 atoms, 8×8×8 k-mesh, 15×15×15 k-mesh for the density of states): 39 s on 16 vCPUs (AMD EPYC)."]}}